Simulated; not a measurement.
{"property": "adsorption energy", "adsorbate": "OH", "adsorbate_name": "hydroxyl radical", "adsorbate_formula": "HO", "surface": "bare anatase TiO₂(001)", "series": ["Adsorption of OHx on bare anatase TiO₂(001), changing the number of H", "Adsorption of the radicals CH3, NH2, OH and F on bare anatase TiO₂(001), changing the element", "Adsorption of OH on bare TiO₂ and SrTiO₃, changing the form and face", "Adsorption of OH on anatase TiO₂(001), changing how the surface is ended"], "definition": "The energy of the slab with one adsorbate, less those of the relaxed clean slab and the free adsorbate, so that a negative one means binding. It has no zero-point, thermal or spin–orbit term.", "method": "Plane-wave PAW DFT, with a dipole correction and Gaussian smearing of 0.01 eV, extrapolated to none. r²SCAN+rVV10 relaxed the slabs at a cutoff of 570 eV with a shifted 2×2 mesh. rev-vdW-DF2, RPBE-D3, HSE06-D3 and ωB97M-V are self-consistent single points on those structures, at 510 eV (570 for ωB97M-V). D3 is the dftd3 library's, with zero damping for RPBE and Becke–Johnson damping for HSE06. The free adsorbate is in a box, at Γ. The DFT code's cutoffs are the middle of a smooth edge, and its single points have its search for lower electronic states. Its runs with the adsorbate are spin-polarised, with the total moment held.", "slab": "The slab was cut from the bulk crystal, with 4 trilayers, of which the lowest 2 are held. Its back is bare and relaxed. Its cell has 72 O and 36 Ti, and one adsorbate on one side, which is 0.78 per nm².", "search": "The learned potential PET-MAD with D3 proposed poses from 80 starts and 24 further moves. DFT took a few steps in 2 trials, and went on to relax 1. The search was for the whole molecule, and didn't look for its reactions, whose products may lie much lower. Starts were put in contact, so a barrier may lie between the gas and a structure here.", "known_errors": "Against 25 measured energies of small molecules on bare MgO, TiO₂ and ZnO, r²SCAN+rVV10 passed our check. It missed them by 0.12 eV on average (20% of their mean), always binding too strongly, and changes between like cases by 0.08 eV (23%). The other methods' errors in the energies were 9% in rev-vdW-DF2, 17% in RPBE-D3, 24% in HSE06-D3 and 19% in ωB97M-V. None of those adsorbates was a radical or a reactive fragment, so this case counts as unchecked. In 76 adsorptions of molecules on silicon and, less often, its oxide and nitride, mostly weak ones, the mean differences from our values corrected to CCSD(T) were 8% (0.05 eV) for r²SCAN+rVV10, 10% for rev-vdW-DF2, 12% for ωB97M-V, 15% for RPBE-D3 and 17% for HSE06-D3. In 70 random cases, two searches that were at least as thorough as this one differed by over 0.05 eV in five (by up to 1.2 eV, or about 50%), and in a sixth only one of them found a minimum with the molecule whole. So a lower structure is missed in a few per cent or more. In 25 cases, 1.3 to 2 times the area moved the energy by 0.02 eV on average (1%), and 0.19 at most. In 27 cases on nine crystalline faces, a slab half as thick again moved it by 0.01 eV on average (1%) and 0.08 at most, but on rutile TiO₂(110) the thickness moved it by up to 0.3 eV (12%).", "notes": ["This slab is the plain cut, which leaves out any reconstruction of the real clean face. An adsorbate can open its strained Ti–O–Ti bridges.", "The energies here count from a higher, metastable form."], "adsorption_energy_eV": {"r²SCAN+rVV10": -2.43, "rev-vdW-DF2": -2.32, "RPBE-D3": -2.08, "HSE06-D3": -2.45, "ωB97M-V": -2.22}, "agreement": "The 5 functionals agree on the sign. They span 0.37 eV, or 15% of r²SCAN+rVV10's value.", "in_r²SCAN+rVV10": {"geometry": {"about": "A bond here is a distance within 0.4 Å of the sum of two covalent radii, or 0.3 Å with H.", "binding": "Its O is bonded to 1 Ti of the surface. It donates 1 hydrogen bond. Within the slab 1 Ti–O bond opened.", "bonds_to_the_surface": {"adsorbate O to surface Ti (which had bonds to 5 O)": {"ang": [1.74], "bond_index_ICOBI": [1.34]}}, "hydrogen_bonds_ang": [{"adsorbate O–H···O": 1.5}], "height_of_its_lowest_O_over_the_outermost_O_ang": 0.95, "its_most_changed_bonds_free_and_adsorbed_ang": {"O–H": [[0.973, 1.024]]}, "largest_move_in_the_slab_but_for_H_ang": {"O": 1.42}, "shortest_distance_to_its_periodic_images_ang": 10.3}, "parts_of_the_energy_eV": {"straining_the_slab": 2.97, "straining_the_adsorbate": 0.06, "joining_the_two_in_those_shapes": -5.46}, "rVV10's_term_within_the_whole_eV": -0.06, "bader_charges_e": {"net_on_the_adsorbate's_atoms": -0.45, "at_its_closest_bonds_before_and_after": {"adsorbate O": [-0.56, -1.11], "surface Ti (which had bonds to 5 O)": [2.29, 2.29]}}, "dipole_of_the_free_adsorbate_debye": 1.64, "shift_of_the_vacuum_level_on_adsorption_eV": 0.68, "moments_muB": {"free_adsorbate": 1.0, "clean_slab": 0.0, "slab_with_the_adsorbate": 1.0, "of_which_on_the_adsorbate_by_hirshfeld": 0.0, "largest_on_an_atom_of_the_slab": {"O": 0.88}}, "vibrations": {"about": "Harmonic and unscaled. The slab is fixed but for atoms bonded to the adsorbate (unless 6.5 or more times as heavy as their partner), so some modes are partly the slab's. The zero-point change is with all of it fixed. The adsorbed list has only modes with over 12% of their kinetic energy on the adsorbate. Modes against the surface are rough, and those under 100 cm⁻¹ aren't listed.", "free_per_cm": [3716], "adsorbed_per_cm": [2574, 958, 885, 846, 254, 202, 190], "change_of_zero_point_energy_on_adsorption_eV": 0.12}, "structure": {"about": "In Å, from the slab's nearest atom, with z along the outward normal.", "cell_ang": [[11.325, 0.0, 0.0], [0.0, 11.325, 0.0], [0.0, 0.0, 25.0]], "adsorbate": ["O -0.01 -2.51 0.15", "H -0.01 -1.49 0.18"], "nearest_atoms_of_the_slab": ["O 0.00 0.00 0.00", "Ti -0.03 -3.51 -1.28", "O 1.84 -3.17 -1.83", "O -1.89 -3.16 -1.81", "O 0.01 -5.23 -0.73", "Ti -0.02 1.07 -1.26", "O -0.04 -3.25 -3.38", "O -1.92 0.83 -1.84", "O 1.90 0.90 -1.83", "O 3.70 -1.24 -1.04"]}}, "orbital_levels_from_the_vacuum_eV": {"about": "A thin slab's edges differ from a thick crystal's, and may be those of either face. An empty level within 1.2 eV of the vacuum is left out.", "r²SCAN+rVV10": {"clean_slab_over_the_whole_zone": {"highest_filled": -6.82, "lowest_empty": -4.43}, "free_adsorbate": {"highest_filled": -7.69, "lowest_empty": -5.34}, "clean_slab_on_the_mesh": {"highest_filled": -6.86, "lowest_empty": -4.22}, "with_the_adsorbate_on_the_mesh": {"highest_filled": -7.55, "lowest_empty": -5.88, "shares_of_those_on_the_adsorbate": [0.0, 0.0]}}, "HSE06": {"clean_slab_over_the_whole_zone": {"highest_filled": -7.5, "lowest_empty": -3.97}, "free_adsorbate": {"highest_filled": -8.82, "lowest_empty": -4.72}, "clean_slab_on_the_mesh": {"highest_filled": -7.55, "lowest_empty": -3.75}, "with_the_adsorbate_on_the_mesh": {"highest_filled": -8.27, "lowest_empty": -5.25, "shares_of_those_on_the_adsorbate": [0.01, 0.0]}}}, "runs_below": "They are those on the slab with its adsorbate, and any that ran out of memory. The references' had like inputs, and are left out with their warnings. The first steps were stopped after six on purpose, which the DFT code can call a failure.", "run_times": ["search for poses with the learned potential PET-MAD-S 1.6.0 and D3 (110 atoms): 656 s on 16 vCPUs (Intel Xeon).", "r²SCAN+rVV10 first steps from several poses in the DFT code (110 atoms): 1,534 s on 8 vCPUs (AMD EPYC).", "r²SCAN+rVV10 relaxation (110 atoms): 603 s on 8 vCPUs (AMD EPYC).", "run in the DFT code that needed more memory: 545 s on 8 vCPUs (Intel Xeon).", "r²SCAN+rVV10 forces at displaced structures, for vibrations, in the DFT code (110 atoms): 1,033 s on 16 vCPUs (AMD EPYC).", "r²SCAN+rVV10 single point (110 atoms): 374 s on 16 vCPUs (AMD EPYC).", "rev-vdW-DF2 and RPBE single points (110 atoms): 730 s on 16 vCPUs (Intel Xeon).", "run in the DFT code that needed more memory, 2 runs: 1,022 to 2,227 s each on 16 vCPUs (Intel Xeon).", "HSE06 single point (110 atoms): 904 s on 32 vCPUs (AMD EPYC).", "ωB97M-V single point (110 atoms): 5,107 s on 32 vCPUs (AMD EPYC)."]}